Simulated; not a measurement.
{"formula": "Co2Ni3", "space_group": "Fdd2", "property": "plasma frequency and Fermi velocity", "method": {"name": "r²SCAN", "program": "The DFT code and BoltzTraP2 26.3.1", "known_error": "In our tests on 28 metals, its plasma frequencies missed the measured ones by 13% in the median and were mostly too high, most of all in the magnets Fe and FeSn, at 1.7 and 2.6 times the measured."}, "notes": ["BoltzTraP2 interpolated the bands from 313 irreducible k-points. The sums over the Fermi surface are at 300 K, without spin–orbit coupling. The plasma frequency is Drude's, unscreened. All electrons are taken to have one mean free path λ, which isn't calculated. Correlations that make electrons heavier are left out.", "These are the figures of the magnetic order that is given, and can change much with that order.", "The remaining notes are on the crystal's structure and ground state.", "r²SCAN puts the magnetic metals Cr, Fe and Co too low in energy beside many of their compounds, so one that has been made can seem unstable, most of all where that element is among its competing phases.", "r²SCAN can give a metal moments that are too large, or that the real one lacks, and can choose the wrong order."], "caution": "The crystal's structure or ground state is in some doubt; see the notes after the results.", "structure": {"cell": {"a": 8.318, "b": 11.964, "c": 4.317}, "sites": [["Co", "16b", 0.0201, 0.2021, 0], ["Ni", "8a", 0, 0, 0.0389], ["Ni", "16b", 0.0326, 0.1009, 0.5218]], "relaxed_in": "r²SCAN", "starting_structure": "a calculated one from the Alexandria database"}, "values": {"plasma_frequency_eV": 5.48, "rms_fermi_velocity_1e5_m_per_s": 3.45, "resistivity_times_mean_free_path_1e-16_ohm_m2": 9.32, "lowest_plasma_frequency_eV": 5.25, "highest_plasma_frequency_eV": 5.75, "resistivity_times_mean_free_path_along_best_axis_1e-16_ohm_m2": 8.0, "resistivity_times_mean_free_path_along_worst_axis_1e-16_ohm_m2": 11.6, "spin_polarisation_of_current_percent": 80}, "ground_state": {"method": "r²SCAN", "program": "dft", "energy_above_hull_meV_per_atom": 113, "magnetic_order": "ferromagnetic"}, "notes_on_the_results": {"notes": ["The plasma frequency is 5.75 eV along c, 5.43 along b and 5.25 along a, with a root mean square of 5.48.", "The resistivity times λ is 8.00 × 10⁻¹⁶ Ω m² along c, 9.03 along b and 11.6 along a, with a harmonic mean of 9.32.", "The mean plasma frequency is 5.19 eV for the majority spin and 1.75 eV for the minority spin, which add in squares. In these sums the two spins have 0.14 and 0.89 states per eV and atom, with root-mean-square velocities of 8.82 and 1.19 × 10⁵ m/s. With one relaxation time, the current's spin polarisation is 80%, in favour of the majority spin.", "The remaining notes are on the crystal's structure and ground state.", "The search of magnetic orders also led to another form, with space group C2/c and 10.61 Å³ per atom, which is 93 meV per atom lower.", "Another structure of this formula, one from Alexandria in space group I4/mmm, lies 104 meV per atom below the crystal."]}, "run_times": {"this_property": ["r²SCAN single point with band energies, 3 runs (10 atoms, 864 k-points, spin-polarised): from 29 s (bands at 147 k-points) to 2.6 min (bands at 320 k-points) on 16 vCPUs, summing to 3.8 min.", "BoltzTraP2, band interpolation and Boltzmann transport, 2 runs (10 atoms): 30 s (17 bands, 147 irreducible k-points) and 30 s (18 bands, 313 irreducible k-points) on 4 vCPUs (AMD EPYC).", "Together these used 64 vCPU-minutes."]}}